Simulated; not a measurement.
{"formula": "Cr3Co2N", "space_group": "P4_132", "property": "relaxed structure and formation energy", "method": {"name": "r²SCAN", "program": "dft", "known_error": "On magnetic metals in our tests, it missed measured formation enthalpies by 0.08 eV per atom and volumes by 2% on average. Its competing phases and elements may have used any of our builds. Put on one zero, their energies agreed within 0.13 meV per atom in nine of ten, but about one magnetic run in fifty ended in another state."}, "notes": ["A learned potential took the relaxation's first steps, and DFT finished it. No distortion of lower symmetry was looked for, except any that an order of spins or orbitals brings, so the crystal may be unstable against one.", "The hull is built from a list of measured and predicted phases of these elements, in the same method. Most of those were relaxed by a learned potential and then loosely by DFT, which in a few left the potential's cell as it was.", "In our tests the cohesive energies of 22 transition metals missed by 0.4 eV per atom on average, and a compound carries its elements' errors in proportion.", "The states at the Fermi level are averaged over about 0.1 eV.", "Our list of phases has no other structure of this formula, so none was compared.", "r²SCAN can give a metal moments that are too large, or that the real one lacks, and can choose the wrong order.", "r²SCAN puts the magnetic metals Cr, Fe and Co too low in energy beside many of their compounds, so this crystal's energy above the hull may be too high."], "caution": "Some of these results are doubtful; see the notes after them.", "values": {"formation_energy_eV_per_atom": -0.135, "energy_above_hull_meV_per_atom": 152, "cohesive_energy_eV_per_atom": 4.25, "band_gap_eV": 0.0, "states_at_fermi_level_per_eV_per_atom": 0.46, "unenhanced_sommerfeld_coefficient_mJ_per_K2_per_mol_of_atoms": 1.09, "density_g_per_cm3": 7.34, "volume_Å3_per_atom": 10.86, "magnetic_order": "ferrimagnetic", "kind_of_order_is_decided_in_this_method": true, "net_moment_μB_per_formula_unit": 5.13, "dimensions_of_bonding": 3, "is_polar": false, "nearest_neighbours_Å": {"Cr–N": 1.99, "Co–Co": 2.35}, "neighbours": {"Cr": "2 N at 1.99 Å (160° apart), 6 Cr (2 at 2.57 and 4 at 2.73 Å) and 6 Co (2 at 2.63, 2 at 2.66 and 2 at 2.75 Å)", "Co": "3 Co at 2.35 Å and 9 Cr (3 at 2.63, 3 at 2.66 and 3 at 2.75 Å) [icosahedron]", "N": "6 Cr at 1.99 Å"}, "lowest_mixture_of_other_formulas": [{"formula": "CrN", "space_group": "Fm-3m", "share_of_atoms": 0.333, "formation_energy_eV_per_atom": -0.862, "structure_is_from": "the Materials Project"}, {"formula": "Co", "share_of_atoms": 0.333}, {"formula": "Cr", "share_of_atoms": 0.333}], "energy_above_that_mixture_meV_per_atom": 152}, "structure": {"cell": {"a": 6.387}, "sites": [["Cr", "12d", 0.125, 0.2109, 0.4609], ["Co", "8c", 0.0747, 0.0747, 0.0747], ["N", "4a", 0.375, 0.375, 0.375]], "relaxed_in": "r²SCAN", "before_relaxation": {"source": "a calculated one from the Alexandria database", "space_group": "P4_132", "cell": {"a": 6.242}, "sites": [["Cr", "12d", 0.125, 0.2031, 0.4531], ["Co", "8c", 0.0679, 0.0679, 0.0679], ["N", "4a", 0.375, 0.375, 0.375]]}}, "notes_on_the_results": {"notes": ["The formation energy is relative to antiferromagnetic bcc Cr, ferromagnetic fcc Co (lower in r²SCAN than its usual form) and N₂ molecules.", "The relaxed crystal is itself among the listed phases, one built by analogy.", "A non-collinear magnetic order, of which none was calculated, is likely to be lower.", "In its magnetic order, a distortion strains the crystal by up to 0.3% and shifts atoms by up to 0.04 Å, which is averaged out in the structure that is given. Before that averaging, 2/3 of Cr has 2 N at 1.97 and 2.00 Å and 1/3 has 2 N at 2.00 Å."]}, "run_times": {"relaxation_and_ground_state": ["The learned potential PET-OMat, first guess at the structure, which DFT may not use (24 atoms): 8 s on 4 vCPUs (Intel Xeon).", "r²SCAN single point, 3 runs (24 atoms): from 24 s (256 k-points, light settings) to 81 s (54 k-points, spin-polarised) on 4 vCPUs (Intel Xeon), summing to 2.5 min.", "r²SCAN single point, 88 runs (spin-polarised): from 18 s (24 atoms, 500 k-points) to 22 min (24 atoms, 256 k-points, light settings) on 16 vCPUs, summing to 3.5 h.", "r²SCAN relaxation, 7 runs (spin-polarised): from 38 s (24 atoms, 128 k-points, 10 steps) to 3.1 min (24 atoms, 256 k-points, 9 steps) on 16 vCPUs, summing to 12 min.", "r²SCAN single point, with its SCF unconverged, 7 runs (24 atoms, 256 k-points, spin-polarised, light settings): 8.1 to 33 min each on 16 vCPUs, summing to 1.9 h.", "r²SCAN single point, 7 runs (24 atoms, 256 k-points, spin-polarised, light settings): 7.5 to 22 min each on 32 vCPUs, summing to 91 min.", "r²SCAN single point (24 atoms, 256 k-points, spin-polarised, light settings): 6.3 min on 16 vCPUs (AMD EPYC).", "r²SCAN single point with band energies, 2 runs (24 atoms, 320 k-points, spin-polarised): 42 s (bands at 34 k-points) and 50 s (bands at 100 k-points) on 16 vCPUs (AMD EPYC).", "Together these used 141 vCPU-hours."]}}